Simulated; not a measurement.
{"material": "amorphous SiO₂/largely crystalline HfO₂ with an oxide layer of 75% Gd and 25% Mg", "family": "dipole layers between amorphous silica and largely crystalline hafnia", "design": {"dopant": "Gd", "codopant": "Mg", "share": 25}, "added_cations_1e14_per_cm2": {"Gd": 5.44, "Mg": 1.81}, "method": "Learned potentials made this structure. NEP89 quenched the two films, and PET-MAD relaxed them, and then, with every mass set to 25 u, melted the middle of the stack at 5000 K, held it at 3200 K for 4.5 ps, cooled it to 1400 K in 9 ps and then to 100 K, and relaxed it. r²SCAN in VASP at 420 eV (PAW, Γ point, dipole correction) then relaxed it for up to 12 steps, towards 0.12 eV/Å. Atoms tagged 0 stayed where the potentials put them, and those tagged 2 moved as one body. A threshold shift is the vacuum step of a blank, which is the same stack with a layer of HfO₂, less this stack's. The learned potential is poor for open 4f shells, so it melted Y in place of Gd, and only the DFT relaxation tells the two apart. There Gd is trivalent, with its 4f electrons held in the core, so their levels are left out of the gap. Our DFT code has no PAW file of Eu, Gd or Yb with 4f in the core, so VASP calculated these cells. The undoped ones are our DFT code's.", "check_against_measurements": "This method missed its check: for six elements, differences between mean shifts were 0.32 V off, where 0.25 was allowed and predicting no change gives 0.44. That supports a large change's direction, and not its size. The other quantities are unchecked. Measured with Gd alone, in other stacks: about −0.35 V from a cap of unknown dose, though +0.11 V without the gate's silicon overlayer (Caraveo-Frescas et al., Applied Physics Letters, 2012).", "limits": "There is no silicon channel, gate metal or fixed charge, and the layer was put at the interface by hand. The potentials have no explicit long-range electrostatics. PET-MAD's energies favour large dipoles more than r²SCAN's do, so it probably exaggerates differences between layers. The slab's free faces can set its gap. The melt's height is fixed by an assumed volume for each oxide, which the added thickness mostly repeats.", "note": "This is one small glass. Its step scatters from glass to glass by 0.6 to 1.2 V, depending on the layer, so only the mean of many is a prediction. A state's shares are of its weight inside VASP's PAW spheres, and another division would give other shares.", "zero_of_the_shifts": "The blank only adds HfO₂ to HfO₂, which should shift nothing, yet its vacuum step lies 0.26 ± 0.05 V from that of the stack with no layer, for an unknown cause. So the zero of these shifts is unsure by about that much, and those from the blank were mostly more negative than the measured ones.", "threshold_shift_of_all_cells_V": {"mean": -0.456, "standard_error": 0.075, "cells": 126, "mean_from_the_stack_with_no_layer": -0.186}, "r2SCAN": {"vacuum_step_hafnia_less_silica_eV": -1.004, "slab_gap_eV": 3.95, "highest_filled_state_shares": {"O": 0.87, "Si": 0.0, "Hf": 0.04, "Gd": 0.09, "Mg": 0.0}, "lowest_empty_state_shares": {"O": 0.15, "Si": 0.0, "Hf": 0.85, "Gd": 0.0, "Mg": 0.0}, "threshold_shift_V": -0.851, "largest_force_left_eV_per_angstrom": 0.151, "dopants": {"Gd": {"effective_coordination_number": 5.32, "oxygen_bond_angstrom": 2.29, "share_of_its_oxygens_on_Si": 0.48, "share_of_its_oxygens_on_Hf": 0.52}, "Mg": {"effective_coordination_number": 4.13, "oxygen_bond_angstrom": 1.999, "share_of_its_oxygens_on_Si": 0.78, "share_of_its_oxygens_on_Hf": 0.11}}, "Si_O_Si_bridges": 41, "oxygens_on_one_Si": 14, "O_O_bonds": 0}, "structure_from_the_learned_potentials": {"cell_angstrom": [10.5, 10.5, 29.0], "elements": "O O O O O O O O O O Si O O Si O Si O Si Si Si O O Si O Si Si O O O O O O O O O Si Si Si Si O O O O Si Si Si Si O O O O O O Si O Si Si Si O Si Si O O O Si O O O O O O O Hf O O Hf O O O Hf Hf O Hf O Hf Hf Hf Hf O Hf O O Hf O O O Hf Hf Hf O O O O O O O O O O O O Hf Hf O Hf Hf O O O Hf O O Hf O O O O O Hf O O O O O O Hf O O Hf O O O O Hf Gd O O Gd Gd O O Gd Gd O O Mg O O O Mg O O Gd", "tags": "0000001010011001100101110011100000010111111100110101001010111010101111111112112222111122112121221122222111122212112212111111212121221221221122221111111111111111111", "positions_angstrom": [[5.554, 1.892, 6.366], [6.562, 4.452, 5.858], [10.26, 9.547, 7.804], [0.335, 1.472, 8.922], [4.855, 10.169, 7.731], [3.696, 0.195, 5.39], [9.534, 2.52, 11.832], [0.95, 10.071, 5.477], [10.038, 7.381, 10.167], [6.982, 8.707, 7.832], [5.445, 3.518, 6.66], [2.308, 3.528, 12.74], [4.649, 0.793, 11.656], [2.313, 3.588, 6.294], [0.058, 5.784, 8.069], [3.346, 7.924, 9.621], [2.702, 6.071, 13.136], [0.138, 5.9, 6.455], [1.889, 1.726, 8.526], [2.19, 6.541, 11.67], [4.656, 7.613, 8.636], [1.94, 7.486, 8.913], [3.53, 3.242, 15.908], [8.164, 3.906, 9.755], [2.177, 0.62, 5.85], [10.296, 10.442, 9.132], [7.269, 3.885, 12.224], [1.353, 7.884, 12.05], [7.174, 1.772, 10.613], [8.821, 9.131, 5.773], [3.919, 3.954, 6.202], [5.776, 3.847, 8.25], [0.394, 7.495, 6.105], [2.238, 0.575, 7.458], [6.264, 9.827, 5.59], [5.669, 0.155, 12.752], [7.304, 8.705, 6.218], [3.191, 0.408, 11.002], [0.674, 6.516, 9.374], [4.753, 9.46, 19.482], [8.711, 10.448, 9.637], [6.222, 5.463, 10.348], [3.34, 9.459, 10.158], [3.381, 4.544, 13.289], [7.601, 5.665, 6.3], [6.919, 4.729, 9.054], [7.345, 0.185, 10.454], [5.103, 9.208, 13.216], [7.612, 5.646, 7.923], [3.556, 6.966, 10.913], [9.173, 5.46, 5.854], [9.402, 8.593, 12.53], [2.057, 3.175, 7.842], [10.387, 9.056, 6.261], [0.461, 9.746, 10.44], [5.102, 0.3, 6.246], [6.242, 5.155, 11.973], [5.566, 8.991, 8.596], [3.653, 4.509, 14.889], [10.473, 8.461, 11.342], [8.164, 2.994, 11.136], [7.103, 7.134, 5.763], [6.636, 6.474, 12.824], [1.957, 2.213, 5.428], [9.48, 1.158, 16.1], [1.336, 4.87, 5.944], [6.133, 9.722, 9.914], [8.556, 2.412, 15.714], [2.116, 0.46, 12.201], [1.329, 5.628, 10.62], [2.812, 1.513, 9.839], [7.154, 10.196, 12.024], [5.259, 2.715, 18.184], [10.11, 9.036, 17.823], [8.318, 6.422, 19.792], [1.306, 7.006, 22.078], [1.456, 8.876, 15.356], [10.277, 1.224, 17.574], [8.305, 5.64, 23.553], [10.056, 4.341, 23.182], [4.808, 1.757, 22.081], [4.808, 5.637, 23.55], [1.116, 2.866, 18.049], [8.296, 1.289, 19.938], [2.176, 0.216, 16.103], [10.273, 5.321, 19.594], [6.554, 9.589, 23.18], [6.558, 4.344, 23.18], [1.279, 9.442, 19.743], [8.412, 7.816, 18.141], [6.554, 8.117, 21.788], [1.532, 4.227, 19.527], [1.305, 1.755, 22.082], [1.411, 6.754, 19.998], [1.304, 8.446, 23.603], [8.304, 0.388, 23.557], [4.76, 7.957, 18.057], [9.969, 0.15, 19.448], [10.054, 9.591, 23.181], [3.057, 2.866, 21.796], [10.056, 2.867, 21.794], [8.303, 8.446, 23.6], [4.809, 3.197, 23.607], [7.412, 8.633, 14.547], [0.49, 3.758, 16.452], [4.832, 6.764, 19.887], [8.509, 10.37, 16.075], [4.802, 0.388, 23.552], [10.056, 8.116, 21.79], [3.056, 8.118, 21.79], [2.879, 9.259, 17.746], [8.305, 7.005, 22.075], [3.151, 5.382, 19.456], [7.256, 4.653, 15.271], [4.805, 7.005, 22.076], [3.057, 4.341, 23.183], [1.159, 1.498, 19.929], [1.306, 5.636, 23.551], [8.353, 9.282, 19.639], [6.455, 5.386, 19.454], [8.651, 7.095, 16.213], [3.873, 10.268, 15.359], [1.315, 7.99, 18.333], [4.795, 4.59, 12.499], [8.306, 3.198, 23.607], [6.906, 3.845, 18.269], [10.053, 5.588, 21.595], [4.756, 1.509, 19.86], [8.306, 1.754, 22.082], [6.278, 1.024, 17.75], [1.305, 3.195, 23.61], [3.048, 0.339, 21.596], [4.768, 4.212, 19.609], [3.056, 5.59, 21.596], [10.051, 0.339, 21.597], [2.988, 0.126, 19.459], [4.805, 8.445, 23.604], [6.553, 0.339, 21.596], [6.635, 10.486, 19.42], [10.282, 6.513, 18.032], [1.303, 0.386, 23.555], [6.557, 5.589, 21.593], [6.558, 2.868, 21.793], [3.054, 9.592, 23.181], [8.933, 4.398, 16.658], [6.646, 8.993, 17.783], [3.236, 3.716, 17.486], [6.672, 6.651, 15.272], [6.214, 10.116, 15.758], [3.034, 6.707, 17.96], [5.069, 2.702, 16.101], [9.59, 8.793, 15.009], [0.88, 2.004, 13.061], [2.591, 1.268, 17.831], [9.673, 3.729, 18.698], [6.75, 2.849, 14.806], [6.427, 6.537, 17.822], [6.144, 1.106, 13.974], [4.857, 7.856, 15.956], [7.33, 8.315, 12.658], [0.187, 0.788, 15.009], [2.497, 2.14, 15.315], [3.415, 8.372, 14.382]]}, "structure_after_r2SCAN": {"cell_angstrom": [10.5, 10.5, 29.0], "elements": "O O O O O O O O O O Si O O Si O Si O Si Si Si O O Si O Si Si O O O O O O O O O Si Si Si Si O O O O Si Si Si Si O O O O O O Si O Si Si Si O Si Si O O O Si O O O O O O O Hf O O Hf O O O Hf Hf O Hf O Hf Hf Hf Hf O Hf O O Hf O O O Hf Hf Hf O O O O O O O O O O O O Hf Hf O Hf Hf O O O Hf O O Hf O O O O O Hf O O O O O O Hf O O Hf O O O O Hf Gd O O Gd Gd O O Gd Gd O O Mg O O O Mg O O Gd", "tags": "0000001010011001100101110011100000010111111100110101001010111010101111111112112222111122112121221122222111122212112212111111212121221221221122221111111111111111111", "positions_angstrom": [[5.554, 1.892, 6.366], [6.562, 4.452, 5.858], [10.26, 9.547, 7.804], [0.335, 1.472, 8.922], [4.855, 10.169, 7.731], [3.696, 0.195, 5.39], [9.469, 2.421, 11.757], [0.95, 10.071, 5.477], [10.016, 7.344, 10.112], [6.982, 8.707, 7.832], [5.445, 3.518, 6.66], [2.226, 3.353, 12.587], [4.642, 0.758, 11.604], [2.313, 3.588, 6.294], [0.058, 5.784, 8.069], [3.344, 7.904, 9.613], [2.619, 5.88, 13.055], [0.138, 5.9, 6.455], [1.889, 1.726, 8.526], [2.136, 6.442, 11.619], [4.656, 7.613, 8.636], [1.942, 7.461, 8.906], [3.422, 2.943, 15.725], [8.169, 3.899, 9.714], [2.177, 0.62, 5.85], [10.296, 10.442, 9.132], [7.2, 3.8, 12.12], [1.288, 7.774, 12.029], [7.123, 1.751, 10.486], [8.821, 9.131, 5.773], [3.919, 3.954, 6.202], [5.776, 3.847, 8.25], [0.394, 7.495, 6.105], [2.238, 0.575, 7.458], [6.264, 9.827, 5.59], [5.662, 0.05, 12.643], [7.304, 8.705, 6.218], [3.181, 0.373, 10.972], [0.672, 6.497, 9.351], [4.674, 9.028, 19.213], [8.714, 10.438, 9.599], [6.161, 5.438, 10.299], [3.339, 9.444, 10.112], [3.3, 4.347, 13.154], [7.601, 5.665, 6.3], [6.919, 4.729, 9.054], [7.355, 0.17, 10.409], [5.169, 9.039, 12.981], [7.612, 5.646, 7.923], [3.514, 6.962, 10.933], [9.173, 5.46, 5.854], [9.316, 8.509, 12.435], [2.057, 3.175, 7.842], [10.387, 9.056, 6.261], [0.442, 9.701, 10.43], [5.102, 0.3, 6.246], [6.148, 5.03, 11.889], [5.566, 8.991, 8.596], [3.577, 4.243, 14.749], [10.432, 8.403, 11.298], [8.125, 2.939, 11.057], [7.103, 7.134, 5.763], [6.5, 6.352, 12.733], [1.957, 2.213, 5.428], [9.416, 0.838, 15.919], [1.336, 4.87, 5.944], [6.146, 9.671, 9.925], [8.554, 2.123, 15.519], [2.113, 0.329, 12.169], [1.306, 5.549, 10.55], [2.806, 1.499, 9.836], [7.198, 10.197, 11.979], [5.162, 2.291, 17.993], [10.026, 8.611, 17.536], [8.237, 5.966, 19.507], [1.22, 6.498, 21.784], [1.446, 8.557, 15.151], [10.253, 0.825, 17.365], [8.22, 5.133, 23.26], [9.97, 3.833, 22.889], [4.723, 1.249, 21.787], [4.723, 5.13, 23.256], [1.043, 2.473, 17.817], [8.225, 0.82, 19.655], [2.11, -0.121, 15.88], [10.202, 4.898, 19.316], [6.468, 9.082, 22.886], [6.473, 3.837, 22.887], [1.194, 8.993, 19.456], [8.326, 7.396, 17.915], [6.469, 7.61, 21.494], [1.435, 3.797, 19.304], [1.22, 1.248, 21.788], [1.323, 6.307, 19.7], [1.219, 7.938, 23.309], [8.218, -0.12, 23.263], [4.667, 7.543, 17.818], [9.912, -0.307, 19.178], [9.968, 9.084, 22.887], [2.971, 2.359, 21.502], [9.971, 2.36, 21.501], [8.217, 7.939, 23.306], [4.724, 2.69, 23.313], [7.353, 8.346, 14.42], [0.494, 3.329, 16.164], [4.724, 6.308, 19.615], [8.417, 10.083, 15.929], [4.717, -0.12, 23.259], [9.97, 7.609, 21.497], [2.97, 7.611, 21.497], [2.794, 8.885, 17.498], [8.22, 6.498, 21.782], [3.055, 4.937, 19.152], [7.228, 4.339, 15.034], [4.719, 6.498, 21.782], [2.972, 3.833, 22.889], [1.092, 1.03, 19.658], [1.221, 5.129, 23.257], [8.311, 8.828, 19.395], [6.355, 4.955, 19.178], [8.579, 6.714, 15.998], [3.791, 10.004, 15.106], [1.244, 7.572, 18.04], [4.7, 4.444, 12.361], [8.221, 2.69, 23.313], [6.804, 3.413, 18.05], [9.968, 5.081, 21.301], [4.653, 1.053, 19.619], [8.22, 1.247, 21.788], [6.189, 0.628, 17.544], [1.22, 2.687, 23.316], [2.963, -0.168, 21.302], [4.672, 3.785, 19.364], [2.97, 5.082, 21.302], [9.966, -0.169, 21.303], [2.911, -0.302, 19.187], [4.72, 7.938, 23.31], [6.468, -0.168, 21.302], [6.58, 10.031, 19.164], [10.217, 6.077, 17.747], [1.217, -0.121, 23.261], [6.472, 5.082, 21.299], [6.473, 2.36, 21.499], [2.969, 9.085, 22.887], [8.98, 4.185, 16.366], [6.594, 8.57, 17.585], [3.096, 3.394, 17.302], [6.566, 6.334, 15.077], [6.115, 9.787, 15.596], [2.953, 6.316, 17.69], [4.955, 2.402, 15.948], [9.54, 8.497, 14.868], [0.795, 1.839, 13.029], [2.58, 0.915, 17.599], [9.627, 3.321, 18.388], [6.692, 2.546, 14.787], [6.318, 6.133, 17.569], [6.081, 0.909, 13.929], [4.755, 7.592, 15.743], [7.174, 8.218, 12.533], [0.121, 0.416, 14.846], [2.42, 1.834, 15.098], [3.378, 8.127, 14.084]]}, "run_times": ["melt and quench of 2 cells with the learned potential PET-MAD, 64 runs (163 atoms): 2,871 to 4,697 s each on 4 vCPUs (AMD EPYC).", "r²SCAN relaxation in VASP, 126 runs (163 atoms): 988 to 4,144 s each on 16 vCPUs (AMD EPYC, Intel Xeon).", "HSE06 single point in VASP, 4 runs (163 atoms): 1,244 to 1,640 s each on 16 vCPUs (AMD EPYC, Intel Xeon)."]}